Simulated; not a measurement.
{"formula": "Hg3S2I2", "space_group": "Imma", "property": "refractive index and optical absorption", "method": {"name": "r²SCAN+rVV10 by independent particles, moved to HSE06's gap, without excitons, local fields, phonons or spin–orbit coupling", "program": "dft", "known_error": "In our tests on 54 crystals with direct gaps over 1.2 eV, it missed the refractive index measured below the gap by 3% on average, while Abbe numbers were about a quarter too high, and absorption near the edge was often only half the measured."}, "notes": ["If p, d or f levels of Hg and I form a band edge, spin–orbit coupling mixes them, which can brighten a weak or forbidden transition, though not one that parity forbids.", "The onsets share the error of HSE06's gap. In our tests on 150 semiconductors to which it gave 1 to 4 eV, HSE06 missed the measured gap by 0.3 eV on average, and was up to about 1 eV too narrow in ionic ones.", "The remaining notes are on the crystal's structure and ground state.", "The gap in r²SCAN+rVV10 is typically 20 to 30% too narrow, by our tests.", "With spin–orbit coupling a gap in r²SCAN+rVV10 is usually too narrow, so it needn't be nearer the real one than the gap without."], "caution": "Some of these results are doubtful; see the notes after them.", "structure": {"cell": {"a": 9.8, "b": 18.814, "c": 9.498}, "sites": [["Hg", "8g", 0.25, 0.1024, 0.25], ["Hg", "8h", 0, 0.1133, 0.5389], ["Hg", "8i", 0.2348, 0.25, 0.9959], ["S", "16j", 0.2451, 0.1221, 0.5039], ["I", "4e", 0, 0.25, 0.2375], ["I", "4e", 0, 0.25, 0.7569], ["I", "8h", 0, -0.0005, 0.2334]], "relaxed_in": "r²SCAN+rVV10", "starting_structure": "a calculated one from the Materials Project"}, "values": {"refractive_index_at_long_wavelengths": 2.45, "electronic_permittivity": 6.01, "refractive_index_at_589_nm": 2.64, "refractive_index_at_589_nm_by_polarisation": {"along a": 2.67, "along b": 2.64, "along c": 2.63}, "birefringence_at_long_wavelengths": 0.032, "birefringence_at_589_nm": 0.04, "abbe_number": null, "onset_of_direct_absorption_at_1_per_μm_eV": 2.68, "onset_above_band_gap_eV": 0.26, "onset_of_direct_absorption_at_10_per_μm_eV": 3.44, "direct_absorption_at_589_nm_per_μm": 0, "efficiency_of_an_ideal_solar_cell_0.5_μm_thick_by_direct_absorption_percent": 8.3}, "measured": ["The measured optical gap is 2.25 eV, taken as an indirect gap, at 298 K, by diffuse reflectance, taken here to be of the form with space group Imma (He et al.).", "A measured optical gap includes the effect of vibrations, which usually narrow it, by as much as 1 eV in the widest gaps. The exciton's binding lowers it too, and only some calculations include that. It can lie above a calculated one where the gap is indirect or forbidden, or where it is read from a Tauc plot, which depends on the kind of transition that is assumed."], "ground_state": {"method": "r²SCAN+rVV10", "program": "dft", "energy_above_hull_meV_per_atom": 0, "magnetic_order": "none"}, "notes_on_the_results": {"notes": ["Every transition is moved up by 0.59 eV, which makes the least direct gap 2.48 eV, as in HSE06. The band gap in HSE06 is 2.42 eV, and without phonons nothing is absorbed between the two.", "The transition across r²SCAN+rVV10's least direct gap, at Γ, is forbidden or nearly so: its Kane energy 2|p|²/m is under 0.01 eV. The first transition at that point whose mean Kane energy is 1 eV or more lies 0.19 eV higher.", "The polarisations' onsets lie close together: their spread, from where one reaches 1 per μm to where all do, is 0.05 eV.", "Up to 9 eV, the mean ε₂, smoothed by 0.1 eV, has peaks of 8.3 at 4.0 eV and 9.8 at 6.1 eV.", "The mean index rises by 0.2047 from 656 to 486 nm, for an Abbe number of 8.0, which doesn't count, since the crystal absorbs at or near those wavelengths.", "Sunlight (AM1.5G) offers 7.2 mA/cm² above the band gap of 2.42 eV, of which a film 500 nm thick on a mirror, with no reflection at its front, absorbs 4.3 by direct transitions. With only the radiative loss of a perfect absorber with that gap, a film's efficiency would be 8.3%.", "Spin–orbit coupling, which is left out, narrows the least direct gap by 0.19 eV, and may move the onsets by as much.", "The remaining notes are on the crystal's structure and ground state.", "The ground state's band edges weren't searched for again with spin–orbit coupling, so its gap with that may be too wide."]}, "run_times": {"this_property": ["HSE06 single point with band energies (28 atoms, 16 k-points, bands at 4 k-points): 66 s on 32 vCPUs (AMD EPYC).", "r²SCAN+rVV10 single point with independent-particle optics (28 atoms, 3×3×3 k-mesh, 364 bands, k·p interpolation between the k-points): 58 s on 16 vCPUs (AMD EPYC).", "r²SCAN+rVV10 single point with independent-particle optics (28 atoms, 3×3×3 k-mesh, 1 k-point for the optics, 54 empty bands): 31 s on 16 vCPUs (AMD EPYC).", "Together these used 59 vCPU-minutes."]}}